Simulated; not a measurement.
{"formula": "Ba4PdPt3", "space_group": "Pmm2", "property": "orbital make-up of the electronic states", "method": {"name": "r²SCAN, with Löwdin's projections of the states", "program": "our DFT code", "known_error": "In our tests on 61 crystals, our DFT code and VASP agreed within 0.05 eV on a centre and 1 point on a share nine times in ten, but another choice of orbitals often changes a share by 10 to 60% of itself, and typically moves a centre by 0.1 eV, or by 0.3 for an early metal's d and 0.7 for a metal's p."}, "notes": ["Our DFT code projects the states on free atoms' orbitals, made orthogonal by Löwdin's method, and our own script averages over energy, so counts and shares are approximate.", "A shell's centre is the mean energy of the middle 80% of its filled states, over all its element's atoms, and its marks are the means around their 10% and 90% points. Its count includes its share of the bonds, so a formally empty shell has one too.", "Energies are from the Fermi level, and states are counted down to −12 eV, or −17 for Ba 5p. A shell may have gaps between its marks, so its centre is a mean and needn't be a level. Weight in a distant band can pull a mark far out, and the centre too.", "Densities of states are of both spins, and are converged to about 5%, except beside narrow peaks and in dips. Those at the Fermi level are averaged over about 0.1 eV, so beside a steep edge they take in its tail.", "The empty d shell of Ba is projected on for the shares, and not for the counts.", "The d shell of Ba is wide enough to take in part of the neighbours' states, so its weight at the Fermi level can be too high.", "These states are calculated without spin–orbit coupling, which would split Ba 5p and Pt 5d."], "caution": "Some of these results are doubtful; see the notes after them.", "structure": {"cell": {"a": 4.397, "b": 4.657, "c": 11.639}, "sites": [["Ba", "1a", 0, 0, 0], ["Ba", "1b", 0, 0.5, 0.2738], ["Ba", "1c", 0.5, 0, 0.4919], ["Ba", "1d", 0.5, 0.5, 0.7735], ["Pd", "1a", 0, 0, 0.702], ["Pt", "1b", 0, 0.5, 0.5642], ["Pt", "1c", 0.5, 0, 0.2099], ["Pt", "1d", 0.5, 0.5, 0.0606]], "relaxed_in": "r²SCAN", "starting_structure": "a calculated one from the Alexandria database"}, "values": {"filled_shells": {"Ba 5p": {"electrons_per_atom": 6.0, "centre_eV": -13.39, "lower_mark_eV": -13.8, "upper_mark_eV": -13.1}, "Pd 4d": {"electrons_per_atom": 9.7, "centre_eV": -2.2, "lower_mark_eV": -3.2, "upper_mark_eV": -1.2}, "Pt 5d": {"electrons_per_atom": 9.5, "centre_eV": -2.19, "lower_mark_eV": -3.1, "upper_mark_eV": -1.1}}, "states_at_the_fermi_level_per_eV_per_atom": 0.083, "mean_states_per_eV_per_atom_in_ranges_from_the_fermi_level": {"−1.5 to 0 eV": 0.89, "−0.3 to 0 eV": 0.3, "0 to 0.3 eV": 0.083, "0 to 1.5 eV": 0.43}, "shares_at_the_fermi_level_percent": {"Ba 5d": 38, "Pt 5d": 14, "Pd 4d": 7, "the rest": 40}, "states_at_the_fermi_level_per_eV_per_atom_of_its_element": {"Ba 5d": 0.064, "Pd 4d": 0.05, "Pt 5d": 0.032}}, "ground_state": {"method": "r²SCAN", "program": "our DFT code", "energy_above_hull_meV_per_atom": 34, "magnetic_order": "none"}, "notes_on_the_results": {"notes": ["Within 1.5 eV of the Fermi level the density of states, per eV and atom and averaged over about 0.1 eV, is highest (2.29) at the lower end of that range. Within 1.5 eV of the Fermi level it is lowest (0.047) at +0.05 eV.", "The rest of the states lies in shells that aren't named, such as most elements' outer s, or in no orbital, as between the atoms. At the Fermi level it is so large that the named shells are a poor description. Most metals' empty p shells aren't projected on, so their neighbours' counts and shares take in part of that weight."]}, "run_times": {"this_property": ["Our DFT code, r²SCAN single point with density of states, 2 runs (8 atoms, 192 k-points, 1,260-point k-mesh for the density of states): 46 to 55 s each on 16 vCPUs (AMD EPYC).", "Of these, the runs added for the analysis of the shells (methods run: r²SCAN) used 12 vCPU-minutes.", "Of these, the runs added for the analysis of the Fermi level (methods run: r²SCAN) used 15 vCPU-minutes.", "A calculation may also rest on runs that weren't added for it."]}}